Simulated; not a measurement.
{"formula": "ZnBr2", "space_group": "I4_1/acd", "property": "point defect", "of": {"defect": "O on Br's site", "site": ["Br", "16d", 0, 0.25, 0.0042]}, "method": {"name": "HSE06 supercell at one k-point, with the atoms held where r²SCAN+rVV10 left them after a search in PBEsol, and corrected for its size", "program": "VASP 6.6.1, with our DFT code for the band gap and the permittivities, and pydefect 0.10.1 for the correction"}, "notes": ["Only the nearest neighbours are listed, so longer bonds may be left out.", "The remaining notes are on the crystal's structure and ground state.", "The gap of a halide in r²SCAN+rVV10 is typically 25 to 35% too narrow, by our tests."], "caution": "Some of these results are doubtful; see the notes after them.", "values": {"host_band_gap_eV": 4.51, "stable_charges": [1, 0, -1], "transition_levels": [{"charges": "+1/0", "above_valence_band_eV": 0.68, "below_conduction_band_eV": 3.84}, {"charges": "0/-1", "above_valence_band_eV": 2.0, "below_conduction_band_eV": 2.51}]}, "structure": {"origin_choice": 2, "cell": {"a": 11.204, "c": 21.837}, "sites": [["Zn", "32g", 0.1159, 0.1244, 0.3128], ["Br", "16d", 0, 0.25, 0.0042], ["Br", "16e", 0.2429, 0, 0.25], ["Br", "32g", 0.0082, -0.0015, 0.8755]], "relaxed_in": "r²SCAN+rVV10", "starting_structure": "a measured one from the Crystallography Open Database"}, "ground_state": {"method": "r²SCAN+rVV10", "program": "our DFT code", "energy_above_hull_meV_per_atom": 0, "magnetic_order": "none"}, "notes_on_the_results": {"notes": ["Charges from +3 to −1 were calculated, in a supercell of 48 atoms whose images lie 11.2 Å apart. There, at one mean-value k-point, away from Γ, VASP relaxed about 31 defect structures with PBEsol, and then, with r²SCAN+rVV10, the best at each charge that the defect held. A relaxation stops, often at its first step in the second functional, once it is predicted to gain under 4 meV more in the first or 8 meV in the second, and that gain is counted. One that runs out of steps may have up to 50 meV left. The size correction (after Kumagai and Oba) uses a static permittivity of 4.9 to 5.4 by axis. Of three sites it is on the one that is lowest at a charge of −1, by 0.02 and 0.03 eV in PBEsol. Its other charges were started only there, and on another site its levels may differ.", "VASP then ran HSE06 on four of the defect's structures and on the perfect cell, with the atoms held. Those are the states that were stable in r²SCAN or might become so, and the hybrid hasn't tested any other charge. The valence-band top is the perfect cell's highest level, moved by r²SCAN's step from its k-point to the true top, and the gap of 4.5 eV is HSE06's by our DFT code.", "As the Fermi level rises through the gap, the defect's charge goes from +1 to 0, then −1. (+1/0) lies 0.68 eV above the valence-band top and 3.84 eV below the conduction-band bottom. (0/−1) lies 2.00 eV above the valence-band top and 2.51 eV below the conduction-band bottom.", "Counting from the valence-band top, the study from r²SCAN+rVV10's energies, in the same gap, has (+1/0) at 0.48 eV; (0/−1) at 1.90 eV.", "At a charge of −1, it has 2 Zn at 1.82 Å, where Br had 2 Zn at 2.41 Å, and lies 0.3 Å off the site. At a charge of 0, with one unpaired electron and 93% of the atoms' spin on one O, it has 2 Zn at 1.90 Å, where Br had 2 Zn at 2.41 Å, and lies 0.6 Å off the site. At a charge of +1, it has 1 Br at 1.87 Å and 2 Zn at 1.96 Å, where Br had 2 Zn at 2.41 Å, and lies 0.8 Å off the site, and one Br atom has moved 3.0 Å towards the defect's site.", "At a charge of +2, HSE06 leaves a force of 1.5 eV/Å, net of any in the perfect cell, on an atom of a localised state that misses being stable by 0.47 eV, so that state might gain up to some tenths of an eV by relaxing.", "Where this defect's charge is +2 or +1, an atom has left its site, or a carrier lies some way off, so the defect has no clear centre. The size correction's point charge is then put at whichever of several places, among the defect's parts, makes the correction largest. One point charge describes so extended a defect only roughly, so those energies and their levels are less sure.", "At a charge of −1 at least one starting structure didn't settle, or rearranged the whole cell, and is left out.", "In the study in r²SCAN, the last hole at a charge of +1 is bound hardly more deeply, if at all, than one that traps itself in the perfect crystal, which gains 0.34 eV with its self-interaction avoided. So it may belong or pass to the host, and that charge may not be stable. HSE06 often makes so wide a gap too narrow, by a few tenths of an eV or, in the widest, by over 2 eV, so levels may lie further from one edge or both than is given, and one just inside the true gap may be missed.", "At positive charges the search also started with this O bonded to a neighbouring atom. The sites were compared without such starts, which only the reported one had. Where that left a charge with several likely forms, r²SCAN+rVV10 relaxed each, and chose among them. A lower form that none of the starts leads to isn't ruled out.", "Another form of this crystal is 1 meV per atom lower, so this one may be unstable to a distortion that this supercell can't hold."], "on_the_method": {"known_error": "Only two deep acceptors' levels were checked, which were 0.06 and 0.13 eV deeper than measured."}}, "run_times": {"this_property": ["Our DFT code, r²SCAN single point (48 atoms, 2×2×2 k-mesh): 24 s on 4 vCPUs (AMD EPYC).", "Our DFT code, r²SCAN single point (48 atoms, 32 k-points): 14 s on 16 vCPUs (AMD EPYC).", "Our DFT code, r²SCAN single point with band energies, 3 runs (48 atoms): from 7 s (2×2×2 k-mesh, bands at 3 k-points) to 24 s (2×2×2 k-mesh, bands at 20 k-points) on 16 vCPUs (AMD EPYC), summing to 40 s.", "Our DFT code, HSE06 single point (48 atoms, 9 k-points): 2.9 min on 32 vCPUs (Intel Xeon).", "Our DFT code, r²SCAN DFPT Γ-point phonons, permittivity and Born charges with their ground state (48 atoms, 2×2×2 k-mesh, further k-points of its own for the field's response): 82 s on 16 vCPUs (AMD EPYC).", "pydefect, finite-size charge corrections, 37 runs: 1 to 5 s each on 4 vCPUs, summing to 94 s.", "Its runs, timed or not, include those on the perfect crystal, and the semilocal search for the defect's structures."]}}